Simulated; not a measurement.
{"formula": "NbCr2B4", "space_group": "Immm", "property": "relaxed structure and formation energy", "method": {"name": "r²SCAN", "program": "dft", "known_error": "On magnetic metals in our tests, it missed measured formation enthalpies by 0.08 eV per atom and volumes by 2% on average. Its competing phases and elements may have used any of our builds. Put on one zero, their energies agreed within 0.13 meV per atom in nine of ten, but about one magnetic run in fifty ended in another state."}, "notes": ["A learned potential took the relaxation's first steps, and DFT finished it. No distortion of lower symmetry was looked for, except any that an order of spins or orbitals brings, so the crystal may be unstable against one.", "The hull is built from a list of measured and predicted phases of these elements, in the same method. Most of those were relaxed by a learned potential and then loosely by DFT, which in a few left the potential's cell as it was.", "In our tests the cohesive energies of 22 transition metals missed by 0.4 eV per atom on average, and a compound carries its elements' errors in proportion.", "The states at the Fermi level are averaged over about 0.1 eV.", "A label such as B1 counts that element's sites, in the structure's order.", "The formation energy is relative to bcc Nb, antiferromagnetic bcc Cr and α-rhombohedral B.", "Our list of phases has no other structure of this formula, so none was compared.", "r²SCAN puts the magnetic metals Cr, Fe and Co too low in energy beside many of their compounds, so one that has been made can seem unstable, most of all where that element is among its competing phases. In our tests, the formation energies of CoSb, Co₂P, Zr₂Co, HfCo₂, FeGe, FeSi and Cr₃Si lay about 0.1 to 0.2 eV per atom above measured ones, but those of Pt's alloys with Cr or Fe (CrPt₃, FePt, FePt₃ and Fe₃Pt) lay about as far below.", "r²SCAN can give a metal moments that are too large, or that the real one lacks, and can choose the wrong order."], "caution": "Some of these results are doubtful; see the notes after them.", "values": {"formation_energy_eV_per_atom": -0.552, "energy_above_hull_meV_per_atom": 14, "cohesive_energy_eV_per_atom": 6.01, "band_gap_eV": 0.0, "states_at_fermi_level_per_eV_per_atom": 0.4, "unenhanced_sommerfeld_coefficient_mJ_per_K2_per_mol_of_atoms": 0.93, "density_g_per_cm3": 6.33, "volume_Å3_per_atom": 9.0, "magnetic_order": "antiferromagnetic", "kind_of_order_is_decided_in_this_method": true, "net_moment_μB_per_formula_unit": 0.0, "dimensions_of_bonding": 3, "is_polar": false, "nearest_neighbours_Å": {"B–B": 1.78, "Cr–B": 2.2, "Nb–B": 2.38}, "neighbours": {"Nb": "12 B (8 at 2.38 and 4 at 2.46 Å), 4 Cr at 2.89 Å and 4 Nb (2 at 3.02 and 2 at 3.17 Å)", "Cr": "7 B (2 at 2.20, 1 at 2.24 and 4 at 2.26 Å), 6 Cr (4 at 2.75 and 2 at 3.02 Å) and 2 Nb at 2.89 Å", "B1": "3 B (2 at 1.78 and 1 at 1.87 Å), 2 Cr at 2.20 Å and 4 Nb at 2.38 Å", "B2": "2 B at 1.78 Å (116° apart), 5 Cr (1 at 2.24 and 4 at 2.26 Å) and 2 Nb at 2.46 Å"}, "lowest_mixture_of_other_formulas": [{"formula": "CrB", "space_group": "I4_1/amd", "share_of_atoms": 0.571, "formation_energy_eV_per_atom": -0.424, "structure_is_from": "the Materials Project"}, {"formula": "Nb5B12", "space_group": "R-3m", "share_of_atoms": 0.27, "formation_energy_eV_per_atom": -0.719, "structure_is_from": "our own calculations"}, {"formula": "Nb2B3", "space_group": "Cmcm", "share_of_atoms": 0.159, "formation_energy_eV_per_atom": -0.819, "structure_is_from": "the Materials Project"}], "energy_above_that_mixture_meV_per_atom": 14}, "structure": {"cell": {"a": 3.019, "b": 3.167, "c": 13.182}, "sites": [["Nb", "2a", 0, 0, 0], ["Cr", "4j", 0.5, 0, 0.187], ["B", "4i", 0, 0, 0.4292], ["B", "4j", 0.5, 0, 0.3572]], "relaxed_in": "r²SCAN", "before_relaxation": {"source": "a calculated one from the Alexandria database", "space_group": "Immm", "cell": {"a": 3.016, "b": 3.113, "c": 13.226}, "sites": [["Nb", "2a", 0, 0, 0], ["Cr", "4j", 0.5, 0, 0.1875], ["B", "4i", 0, 0, 0.4278], ["B", "4j", 0.5, 0, 0.3553]]}}, "notes_on_the_results": {"notes": ["In its magnetic order, a distortion strains the crystal by up to 0.3%, which is averaged out in the structure that is given."]}, "run_times": {"relaxation_and_ground_state": ["The learned potential PET-OMat, first guess at the structure, which DFT may not use (7 atoms): 11 s on 4 vCPUs (AMD EPYC).", "r²SCAN single point, 10 runs (7 atoms): from 7 s (144 k-points, spin-polarised) to 18 s (640 k-points, spin-polarised, light settings) on 4 vCPUs (AMD EPYC), summing to 2.1 min.", "r²SCAN single point, 17 runs (spin-polarised): from 8 s (14 atoms, 360 k-points, light settings) to 47 s (28 atoms, 400 k-points) on 16 vCPUs (AMD EPYC), summing to 4.2 min.", "r²SCAN relaxation, 6 runs (spin-polarised): from 13 s (7 atoms, 640 k-points, 7 steps) to 43 s (28 atoms, 180 k-points, 7 steps) on 16 vCPUs (AMD EPYC), summing to 2.2 min.", "r²SCAN single point with band energies (14 atoms, 800 k-points, bands at 498 k-points, spin-polarised): 56 s on 16 vCPUs (AMD EPYC).", "Together these used 2.1 vCPU-hours."]}}